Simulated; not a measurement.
{"formula": "Ni2V2O7", "space_group": "C2/m", "property": "lattice thermal conductivity", "of": {"temperature_K": 600}, "method": {"name": "the phonons' Boltzmann equation with three-phonon, four-phonon and isotope scattering but none by spins, and wave-like tunnelling between branches, on forces from r²SCAN+U", "program": "The DFT code, phono3py 4.13 and FourPhonon 1.3, with our own scripts for the force constants", "known_error": "In our tests near 300 K, some in PBEsol, crystals that were too anharmonic for this method or had imaginary modes came out at 0.3 to 4 times the measured value."}, "notes": ["The crystal is taken as perfectly ordered, and any mixing of its elements on one kind of site, as in a solid solution, would usually lower the conductivity, and greatly if their masses differ widely.", "The forces are those of the antiferromagnetic state that was calculated, at 0 K. Heat that the spins carry is left out, and so is their scattering of phonons. That scattering would lower the lattice's part, above all where the spins are disordered. In our test at 300 K, MnF₂, MnO and MnTe, and NiO and Fe₂O₃ with a U, came out at 0.7 to 1.4 times their measured conductivities, but Cr₂O₃ at 3.4 times.", "An element's sites are numbered in the order in which the structure lists them.", "Wavevectors q are in the reciprocal axes of the conventional cell. After ≡ comes the shortest equivalent one.", "The remaining notes are on the crystal's structure and ground state.", "In our tests on oxides of divalent Mn or Ni, the gap in r²SCAN with a U was mostly too narrow, by up to 1.8 eV.", "r²SCAN+U can choose the wrong magnetic order, or give one to a crystal that really has none."], "caution": "Some of these results are doubtful; see the notes after them.", "values": {"conductivity_W_per_m_K": null}, "structure": {"cell": {"a": 6.245, "b": 8.577, "c": 4.94, "beta": 101.1}, "sites": [["Ni", "4g", 0, 0.317, 0], ["V", "4i", 0.249, 0, 0.3936], ["O", "2c", 0, 0, 0.5], ["O", "4i", 0.4181, 0, 0.7247], ["O", "8j", 0.2311, 0.1675, 0.2061]], "relaxed_in": "r²SCAN+U (U = 2.4 eV on Ni and 1 eV on V)", "starting_structure": "a calculated one from the Open Quantum Materials Database"}, "ground_state": {"method": "r²SCAN+U", "program": "dft", "energy_above_hull_meV_per_atom": 51, "magnetic_order": "antiferromagnetic"}, "notes_on_the_results": {"notes": ["The conductivity isn't settled, since at 600 K the calculated widths of its phonons are on average 17.9% of their frequencies, counting none as over 100%, and we trust this perturbation theory only up to 8%. The fitted force constants give no imaginary phonon.", "The solution itself came to 1.80 W/(m K), as a mean over directions. That and the figures below may be far off, and count as no values. In our tests, crystals that were too anharmonic mostly came out at 0.4 to 0.9 times their measured conductivities, but CuI at 4 times. The force constants were fitted to the forces in 64 randomly displaced supercells, with Born charges found by perturbation theory with PBEsol+U, on the crystal as relaxed in that, with a U of 6.2 eV on Ni and 2.4 eV on V.", "By direction, the solution came to 2.20 W/(m K) along a, 1.50 along b and 1.75 along c, and its principal values are 1.50, 1.68 and 2.22. The lowest lies along b.", "The heat capacity is 3.21 MJ/(m³ K). In displacements as large as classical thermal motion's, the cubic forces are 21% of the harmonic ones. The strongest bonds set that figure, which says little of a loosely held atom. Over all the modes, most of which carry little heat, the phonons' widths are on average 17.9% of their frequencies. Four-phonon collisions make 33% of the scattering of those that carry the heat.", "Half of the heat is carried by phonons below 79 cm⁻¹, and nine tenths below 761, in a spectrum that reaches 1014 and whose widest gap runs from 497 to 625. Half is carried by free paths of over 2.2 nm, in modes that hold 1.1% of the heat capacity. Half is carried by phonons that are faster than 3.1 km/s, and half by those that live longer than 0.65 ps. These medians follow whichever modes still carry the heat, so more scattering can raise them.", "By frequency, in steps of 100 cm⁻¹ from zero, the shares of the heat are 58, 16, 7, 4, 2, 0, 2, 3 and 6%, with 3% above 900. By branch, counted from the lowest at each wavevector, the first 6 carry 18, 25, 18, 3, 3 and 2%, and the other 27 together 31%.", "These are the 8 modes with the largest shares of the heat on this mesh of 990 wavevectors, each with its number of equivalent wavevectors, its frequency, speed and lifetime, and their joint share: branch 3 at q = (0, 0, 1/11), ×2, 44 cm⁻¹, 6.9 km/s, 5.9 ps, 3.4%; branch 1 at q = (0, 1/5, 1/11), ×4, 29 cm⁻¹, 3.0 km/s, 13 ps, 3.0%; branch 3 at q = (0, 1/5, 1/11), ×4, 68 cm⁻¹, 6.4 km/s, 2.9 ps, 2.9%; branch 2 at q = (0, 0, 1/11), ×2, 23 cm⁻¹, 3.6 km/s, 18 ps, 2.9%; branch 2 at q = (1/9, 0, −1/11), ×2, 28 cm⁻¹, 3.5 km/s, 14 ps, 2.0%; branch 1 at q = (0, 1/5, 0), ×2, 24 cm⁻¹, 3.1 km/s, 11 ps, 1.9%; branch 2 at q = (0, 1/5, 0), ×2, 30 cm⁻¹, 3.8 km/s, 6.7 ps, 1.6%; branch 3 at q = (0, 1/5, 0), ×2, 49 cm⁻¹, 6.0 km/s, 2.7 ps, 1.6%. The modes nearest Γ also stand for the longer waves that the mesh misses, so their shares, and those of the lowest frequencies, depend on the mesh. The four-phonon rates are sampled at random, so the lifetime and share of a mode that is scattered mostly that way can be far off.", "It would be 31% higher without four-phonon scattering, the same with one isotope of each element, and the same by relaxation times. Tunnelling between modes gives 52% of it, or 0.93 W/(m K), which is left out of the shares of the heat above. Our own correction for the longest sound waves, which phono3py's mesh samples poorly, gives 6% of the conductivity. In grains of 100 nm, whose walls scatter every phonon, it is 1.71 W/(m K), or 95% as much. That includes 0.93 W/(m K) of tunnelling, which was calculated again with the walls' scattering added to the modes' widths. Of the heat in those grains, tunnelling aside, half is carried below 90 cm⁻¹ and nine tenths below 798, and the lowest three branches carry 57%. With tunnelling, the conductivity within such a grain is 2.15 W/(m K) along a, 1.41 along b and 1.62 along c. Tunnelling isn't calculated again for the mean values without four-phonon scattering and with one isotope of each element, but is held at 0.93 W/(m K).", "By the fitted force constants, the lowest optical mode at Γ is 89 cm⁻¹, with 57% of its kinetic energy on O (39% on O2 and 13% on O1) and 39% on V; and the lowest mode of the waves that double the cell, at q = (1, 0, 1/2) ≡ (0, 1, 1/2), is 57 cm⁻¹, with 64% of its kinetic energy on O (32% on O3 and 31% on O1), 21% on Ni and 15% on V. A mode can be low because its atoms are heavy, so these shares needn't show which atom is held most loosely.", "At 600 K its phonons are strongly damped. Heat then also shifts their frequencies, which is left out, and can change the value by a third or more.", "A separate calculation of its harmonic spectrum, by frozen waves, found no imaginary mode at its own wavevectors.", "The remaining notes are on the crystal's structure and ground state.", "The crystal lies 51 meV per atom above another structure of this formula, a measured one (COD 9007601) in space group P2_1/c."]}, "run_times": {"this_property": ["Drawing of randomly displaced supercells: 2 s on 4 vCPUs (AMD EPYC).", "r²SCAN+U single point, 68 runs (spin-polarised): from 19 s (88 atoms, 2 k-points) to 2.1 min (110 atoms, 2×2×2 k-mesh) on 16 vCPUs, summing to 57 min.", "PBEsol+U single point (22 atoms, 45 k-points, spin-polarised): 11 s on 4 vCPUs (AMD EPYC).", "PBEsol+U single point (22 atoms, 147 k-points, spin-polarised): 16 s on 16 vCPUs (AMD EPYC).", "PBEsol+U relaxation (22 atoms, 45 k-points, spin-polarised, 6 steps): 14 s on 16 vCPUs (AMD EPYC).", "PBEsol+U single point with band energies, 3 runs (22 atoms, 147 k-points, spin-polarised): from 18 s (bands at 26 k-points) to 26 s (bands at 91 k-points) on 16 vCPUs, summing to 63 s.", "PBEsol+U DFPT permittivity and Born charges with their ground state (22 atoms, 75 k-points, 144-point k-mesh for the field's response in a reduced basis, spin-polarised): 5.8 min on 16 vCPUs (AMD EPYC).", "phono3py and FourPhonon, phonon Boltzmann transport with three-phonon scattering and randomly sampled four-phonon processes, after a fit of force constants to given forces (11 atoms, 990 three-phonon q-points): 7.3 min on 16 vCPUs (Intel Xeon).", "Together these used 19 vCPU-hours."]}}